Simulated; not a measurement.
{"material": "amorphous Si₈₇Ca₁₃ oxynitride with 62% N", "family": "silicate glasses and oxynitrides", "design": {"base": "Si", "second": "Ca", "second_percent": 13, "third": null, "third_percent": 0, "fourth": null, "fourth_percent": 0, "nitrogen": 62}, "nominal_atomic_percent": {"Ca": 5.36, "N": 36.46, "O": 22.35, "Si": 35.84}, "method": "The learned potential PET-MAD-S 1.6 cooled 6 melts of about 100 atoms (starting temperature 3900 to 4400 K) at 85 to 96 K/ps, with its pressure corrected to DFT's, to 45% of their starting temperature, and then to 300 K in a few ps. r²SCAN+rVV10 then relaxed each glass's atoms and volume at 0 K. Springs kept the hot anions from pairing. So fast a quench leaves more disorder than a real glass has, and the composition may really crystallise or unmix. VASP then calculated the cells in r²SCAN+rVV10 at one k-point, without spin. A cell counts as relaxed if no force is over 0.15 eV/Å. A learned potential proposes how the ions follow a strain or a field, and directions in which it slides are pinned. That can leave one cell's modulus a fifth too high. The moduli are Voigt's averages, an upper bound. Neighbours are counted within 1.32 times the cation's usual distance to its three nearest anions, and their means are over the cations. The mean bond length averages each kind of bond's median. The formation energy is from the elements' crystals and molecules, whose runs had their own cutoff and k-meshes, with no correction. The electrons' responses are plain r²SCAN's. The spectrum is of independent electrons on a finer mesh, with the empty bands raised by HSE06's shift. Tauc's line is fitted where α is 30,000 to 200,000 per cm, and no gap is given where it ends well below the cells' lowest transitions. The index is at 633 nm, from ε∞ in a finite field, with that spectrum's dispersion.", "check_against_measurements": {"summary": "Against measurements on dense films and bulk glasses of oxides and oxynitrides, this method's mean error, and its root-mean-square error in a change, were: density 1% low and 5% (45 cases); Young's modulus 18% low and 21% (29 cases); index 1% high and 3% (34 cases); dielectric constant κ 3% low and 37% (76 cases); Tauc gap 13% low and 23% (31 cases, and 1 with no value). Over amorphous materials of all sorts, they were 1% high and 2% for 50 bond lengths, and 1% high and 13% for 53 coordination numbers. No formation energy or thermal conductivity was compared.", "properties": {"density": {"bar": "met", "least_change_taken_as_resolved": "12%"}, "Young's modulus": {"bar": "missed, with an error in a change of 21% (23% among films), against a bar of 11% and 64% for predicting no change", "least_change_taken_as_resolved": "26%"}, "refractive index": {"bar": "missed, with an error in a change of 4.1% among films, against a bar of 3.5% and 19% for predicting no change", "least_change_taken_as_resolved": "7%"}, "dielectric constant κ": {"bar": "missed, with an error in a change of 37% (45% among films), against a bar of 15% and 90% for predicting no change", "least_change_taken_as_resolved": "45%"}, "Tauc gap": {"bar": "missed, with an error in a change of 23%, against a bar of 9% and 39% for predicting no change", "least_change_taken_as_resolved": "26%"}, "mean bond length": {"bar": "missed, with an error in a change of 2.7% among films, against a bar of 2% and 22% for predicting no change", "least_change_taken_as_resolved": "4%"}, "mean coordination number": {"bar": "missed, with an error in a change of 13% (15% among films), against a bar of 10% and 69% for predicting no change", "least_change_taken_as_resolved": "17%"}}}, "density_g_per_cm3": {"mean": 2.894, "standard_error": 0.045, "cells": 6}, "youngs_modulus_gpa": {"mean": 162.708, "standard_error": 13.965, "cells": 6}, "refractive_index": {"mean": 1.861, "standard_error": 0.015, "cells": 4}, "static_dielectric_constant": {"mean": 8.697, "standard_error": 0.403, "cells": 4}, "tauc_gap_ev": {"mean": 5.144, "standard_error": 0.071, "cells": 4}, "mean_coordination": {"mean": 4.329, "standard_error": 0.039, "cells": 6}, "mean_bond_length_angstrom": {"mean": 1.867, "standard_error": 0.009, "cells": 6}, "formation_energy_ev_per_atom": {"mean": -1.798, "standard_error": 0.007, "cells": 6}, "reuss_lower_bound_on_youngs_modulus_gpa": 148.57, "neighbours": {"Ca": {"N": {"number": 3.375, "median_distance_angstrom": 2.564}, "O": {"number": 3.156, "median_distance_angstrom": 2.479}}, "N": {"Ca": {"number": 0.495, "median_distance_angstrom": 2.564}, "Si": {"number": 2.78, "median_distance_angstrom": 1.73}}, "O": {"Ca": {"number": 0.759, "median_distance_angstrom": 2.479}, "Si": {"number": 1.88, "median_distance_angstrom": 1.648}}, "Si": {"N": {"number": 2.832, "median_distance_angstrom": 1.73}, "O": {"number": 1.168, "median_distance_angstrom": 1.648}}}, "spectrum": {"note": "Near and below the gap it includes the defect states that so fast a quench leaves.", "photon_energy_ev": [4.1, 4.6, 5.1, 5.6, 6.1, 6.6, 7.1, 7.6, 8.1], "epsilon_2": [0.0, 0.01, 0.038, 0.131, 0.42, 0.816, 1.441, 2.046, 2.539]}, "notes_on_the_results": {"remarks": ["HSE06's highest filled and lowest empty levels at Γ, which may be a defect's, lie 4.37, 4.84, 4.82, 4.49 eV apart in the cells. It puts the six levels on each side of the gap 0.97 eV further apart, on average, than r²SCAN does.", "Tauc's line is fitted to the cells' mean r²SCAN spectrum of independent electrons, raised by that much, where α is 30,000 to 200,000 cm⁻¹. α first reaches 10,000 cm⁻¹ at 5.40 eV and 100,000 cm⁻¹ at 6.45 eV.", "The cells' own indices are 1.833, 1.863, 1.902, 1.844, and those cells' mean density is 2.906 g/cm³."]}, "run_times": ["melt and quench on the learned potential PET-MAD-S 1.6 (with VASP's single points, to correct its pressure), 6 runs (97 to 104 atoms): 5,863 to 7,981 s each on 4 vCPUs (AMD EPYC).", "r²SCAN+rVV10 relaxation in VASP, 6 runs (97 to 104 atoms): 185 to 629 s each on 16 vCPUs (AMD EPYC, Intel Xeon).", "r²SCAN response to a field in VASP, 4 runs (97 to 100 atoms): 699 to 878 s each on 16 vCPUs (AMD EPYC, Intel Xeon).", "r²SCAN+rVV10 force constants in VASP, 4 runs (97 to 100 atoms): 327 to 581 s each on 16 vCPUs (AMD EPYC, Intel Xeon).", "r²SCAN+rVV10 elastic constants in VASP, 6 runs (97 to 104 atoms): 559 to 800 s each on 16 vCPUs (AMD EPYC, Intel Xeon).", "HSE06 levels in VASP, 4 runs (97 to 100 atoms): 91 to 178 s each on 16 vCPUs (AMD EPYC, Intel Xeon).", "r²SCAN optical spectrum in VASP, 4 runs (97 to 100 atoms): 370 to 494 s each on 16 vCPUs (AMD EPYC, Intel Xeon)."]}